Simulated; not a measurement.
{"property": "formation energy and charge levels of a defect in a 2D semiconductor or insulator", "host": "monolayer MoSe₂ (2H)", "formula": "MoSe2", "defect": "an adatom of Hf", "symbol": "Hf_ad", "series": ["Adatoms on monolayer MoSe₂, with what is put in changing", "Monolayers with Hf as an adatom, with the host changing"], "method": "Plane-wave PAW DFT in our DFT code, on a free-standing monolayer that repeats only in its plane, with no symmetry and no vibrations. r²SCAN+rVV10 made 123 rough relaxations in a cell of 48 sites at one k-point, from different sites, remade bonds, random moves and net spins, and from the lowest neutral shapes among 120 relaxations in the learned potential PET-MAD and in another. r²SCAN+rVV10 relaxed the lowest few at each charge in the main cell of 108 sites at Γ, and HSE06, which has no dispersion here, relaxed the lowest few of those, and each charge's shape at the next. r²SCAN+rVV10 also tried HSE06's lowest. rev-vdW-DF2 relaxed only r²SCAN+rVV10's lowest, or failing that HSE06's. Each of these three functionals has its own lattice, which is held. Forces were brought under 0.025 eV/Å. The charges from −2 to +2 were tried. The screened hybrid is a single point on HSE06's structure. It is r²SCAN with a share of exact exchange that follows the sheet's calculated screening, from 6% at short range to 100% at long range. Spin–orbit coupling is only in the values that name it, which are single points with any moment along the normal. Each listed charge's lowest state in the main cell was tested by our DFT code's search for lower electronic states. A charged cell is corrected to a lone defect by our own form of the dielectric-slab correction (after Komsa and others, Phys. Rev. X 4, 031044), with r²SCAN+rVV10's static polarisabilities and the far atoms' potentials.", "lab_check_and_known_error": "This kind missed its lab check for levels, sites and ionisation energies, and passed it for the type of doping. The levels were measured by tunnelling in Mo and W dichalcogenides on substrates, while these sheets are free, and are themselves uncertain by 0.1 to 0.35 eV. With spin–orbit shifts added, HSE06's one-electron levels missed 21 measured depths by 0.30 eV on average (14% of the gap, against a mark of 10%), mostly by being shallower, and ordered 87% of clearly different pairs rightly. Its charge transition levels missed 12 by 0.29 eV (15%), the screened hybrid's by 0.27 (14%), and both ordered only 55% rightly. HSE06 had the measured type of doping in 24 of 26 cases, and the site, shape or spin in 10 of 14, some of them measured on thicker crystals, and two hosts' ionisation energies missed by 3% on average. Before doubtful measurements were set aside those were 25 of 29, 10 of 15 and, for three hosts, 6%. No formation energy was checked against a measurement. In r²SCAN+rVV10, and mostly in Mo and W dichalcogenides, a cell about twice as large moved formation energies and levels by 0.02 eV on average (under 1% of the mean energy or gap), though a shallow carrier's can move by 0.2. In that functional VASP repeated 49 formation energies to 0.02 eV on average (0.7% of their mean size), and 99 levels to under 0.01 eV (0.3% of the gap). In 59 cases from across this kind, a search with three times the starts found an HSE06 state that was over 0.1 eV lower (4% of a typical gap) at 10 of 195 charges, by up to 0.85 eV, though at none in a Mo or W dichalcogenide.", "definitions": "A defect counts as named while its guests stay near their sites and no other atom leaves its own by most of a bond. Other defects of the same atoms, such as swaps, weren't searched in full. Charge transition levels are thermodynamic, between the lowest shapes and spins found at each charge, and include the weakly screened energy of charging a sheet in vacuum. Of the band gaps, only the screened hybrid's and G₀W₀'s have that energy too, so a level just beyond another method's edge (a negative depth) can be inside a free sheet's gap. The screened hybrid's depths can be a few tenths of an eV too large, as its gap is mostly wider than G₀W₀'s and lacks spin–orbit coupling. A substrate or a dielectric would narrow the gap, and make donors and acceptors shallower. A carrier spreads over the cell if its mean weight on the outer half of the atoms is over 60% of that on all. A charge that is only such a carrier isn't counted, and a method that doesn't hold a charge has no value for its levels. A defect that is positive at mid-gap acts as a donor, and one that is negative as an acceptor, while a neutral one may still be a deep trap. There two charges are given where a level lies within 0.1 eV, and a neutral defect's spread carrier counts as given up. The screening length is 2π times the in-plane polarisability. One-electron levels are Kohn–Sham eigenvalues above that method's valence band, aligned by the far atoms with no charge correction. They're among the ten bands on either side of the last filled one, less those that spread over the cell. Without spin or spin–orbit coupling each holds two electrons. HSE06's solid reservoirs have r²SCAN+rVV10's cells, which are scaled to its own minimum unless they hold layers, chains or molecules. In a limit that is rich in one of the host's elements, the monolayer sets the other's, and no further compound is considered. A method in which the monolayer is unstable against its elements has no such limits. Heights count from the bent sheet, and nearest atoms are in Å from the defect's middle, with z along the normal. Moments are Hirshfeld's. A small v is a vacancy.", "notes": ["In HSE06 and r²SCAN+rVV10 neutral Hf_ad is metastable, since the same atoms are lower as another defect, which is described at the end. No barrier between them was calculated, and no other neutral value is of that form.", "Hf_ad(+2) is counted, in r²SCAN+rVV10 and the runs that start from it, with a net spin of 0 μB and another shape. There: One Se lies 0.60 Å outwards and 0.85 Å sideways from a site of Se, with 1 Hf at 2.40 Å and 2 Mo at 2.68 Å. From it, that site's other neighbours are 1 Mo at 3.75 Å. One Hf lies 0.94 Å beyond the sheet's outer plane of atoms, in a hollow, with 3 Se at 2.40 and 2.53 (×2) Å and 3 Mo at 2.66 and 3.88 (×2) Å. The sheet bends by 0.2 Å across the cell.", "Hf_ad(+2) has another spin within 0.05 eV in HSE06, so its spin is undecided.", "In r²SCAN+rVV10 the level to the charge -2 lies well inside the conduction band, and isn't listed.", "In the screened hybrid the charge +2 is stable over less than 0.15 eV, which is within the method's error.", "In HSE06 the charge -1 is stable over less than 0.15 eV, which is within the method's error."], "host_values": {"lattice_constants_Å": {"HSE06": [3.281], "r²SCAN+rVV10": [3.304], "rev-vdW-DF2": [3.304]}, "bonds_in_HSE06_Å": {"Mo–Se": [2.51]}, "band_gap_eV": {"HSE06": 1.98, "screened hybrid": 2.44, "r²SCAN+rVV10": 1.57, "rev-vdW-DF2": 1.49, "r²SCAN+rVV10 with spin–orbit coupling": 1.46, "G₀W₀ from r²SCAN, on HSE06's structure": 2.18}, "valence_band_from_the_vacuum_eV": {"HSE06": -5.72, "screened hybrid": -5.99, "r²SCAN+rVV10": -5.58, "rev-vdW-DF2": -5.53, "r²SCAN+rVV10 with spin–orbit coupling": -5.48}, "static_screening_length_in_r²SCAN+rVV10_Å": 49.5, "carriers_trapped_by_the_perfect_sheet": {"about": "In the same cells and methods, the sheet with no defect was searched for a pair of holes or of electrons that traps itself, from joined atoms and broken bonds, and in HSE06 for a single carrier, from a few distortions. A positive depth means that they are lower trapped than in the band, and a negative one that the state is metastable. No barrier to trapping was calculated, and none of this was checked against a measurement.", "states": [{"carriers": "an electron", "structure_in_HSE06": "No bond is made or broken. The largest moment is 0.53 μB, on Mo.", "transition": "(0/-1)", "below_the_conduction_band_eV": {"HSE06": -0.29, "screened hybrid": -0.07}}]}, "formation_energy_eV_per_formula_unit": {"HSE06": -2.31, "r²SCAN+rVV10": -2.05, "rev-vdW-DF2": -1.85}}, "formation_energy_when_neutral_eV": {"caution": "Some of these results are doubtful; see the notes after them.", "from hcp Hf": {"HSE06": 4.37, "r²SCAN+rVV10": 4.23, "rev-vdW-DF2": 4.18}, "notes_on_the_results": {"caution": ["At the charge 0 the same atoms were 2.4 eV lower as another defect, in HSE06, which isn't counted."]}}, "energy_released_as_the_free_neutral_atom_joins_the_sheet_eV": {"HSE06": 1.74, "r²SCAN+rVV10": 2.45, "rev-vdW-DF2": 2.3}, "charge_with_the_Fermi_level_at_mid_gap": {"HSE06": "+1", "screened hybrid": "+1", "r²SCAN+rVV10": "+1 or 0", "rev-vdW-DF2": "0"}, "charges_stable_within_the_gap": {"HSE06": [1, 0, -1], "screened hybrid": [2, 1, 0, -1]}, "charge_transition_levels": [{"transition": "(+2/+1)", "caution": "Some of these results are doubtful; see the notes after them.", "from_the_vacuum_eV": {"HSE06": -5.86, "screened hybrid": -5.94, "r²SCAN+rVV10": -5.9, "rev-vdW-DF2": -5.79, "r²SCAN+rVV10 with spin–orbit coupling": -5.88}, "above_the_valence_band_eV": {"HSE06": -0.14, "screened hybrid": 0.05, "r²SCAN+rVV10": -0.32, "rev-vdW-DF2": -0.25, "r²SCAN+rVV10 with spin–orbit coupling": -0.4}, "below_the_conduction_band_eV": {"HSE06": 2.12, "screened hybrid": 2.39, "r²SCAN+rVV10": 1.89, "rev-vdW-DF2": 1.75, "r²SCAN+rVV10 with spin–orbit coupling": 1.86}, "notes_on_the_results": {"caution": ["At the charge +2, r²SCAN+rVV10 has another shape or spin than HSE06, and rev-vdW-DF2 starts from that."]}}, {"transition": "(+1/0)", "caution": "Some of these results are doubtful; see the notes after them.", "from_the_vacuum_eV": {"HSE06": -4.61, "screened hybrid": -4.57, "r²SCAN+rVV10": -4.74, "rev-vdW-DF2": -4.91, "r²SCAN+rVV10 with spin–orbit coupling": -4.75}, "above_the_valence_band_eV": {"HSE06": 1.11, "screened hybrid": 1.42, "r²SCAN+rVV10": 0.84, "rev-vdW-DF2": 0.62, "r²SCAN+rVV10 with spin–orbit coupling": 0.73}, "below_the_conduction_band_eV": {"HSE06": 0.87, "screened hybrid": 1.02, "r²SCAN+rVV10": 0.73, "rev-vdW-DF2": 0.87, "r²SCAN+rVV10 with spin–orbit coupling": 0.73}, "notes_on_the_results": {"caution": ["At the charge 0 the same atoms were 2.4 eV lower as another defect, in HSE06, which isn't counted."]}}, {"transition": "(0/-1)", "caution": "Some of these results are doubtful; see the notes after them.", "from_the_vacuum_eV": {"HSE06": -3.88, "screened hybrid": -3.87, "r²SCAN+rVV10": -3.98, "rev-vdW-DF2": -4.04, "r²SCAN+rVV10 with spin–orbit coupling": -3.97}, "above_the_valence_band_eV": {"HSE06": 1.85, "screened hybrid": 2.12, "r²SCAN+rVV10": 1.6, "rev-vdW-DF2": 1.49, "r²SCAN+rVV10 with spin–orbit coupling": 1.51}, "below_the_conduction_band_eV": {"HSE06": 0.13, "screened hybrid": 0.32, "r²SCAN+rVV10": -0.03, "rev-vdW-DF2": 0.0, "r²SCAN+rVV10 with spin–orbit coupling": -0.04}, "notes_on_the_results": {"caution": ["At the charge 0 the same atoms were 2.4 eV lower as another defect, in HSE06, which isn't counted. At the charge -1 the same atoms were 2.8 eV lower as another defect, in r²SCAN+rVV10's rough search, which isn't counted."]}}], "agreement_of_the_methods": "HSE06, r²SCAN+rVV10 and rev-vdW-DF2 agree on the sign of the formation energy from the elements, and span 0.19 eV, or 4% of the largest. HSE06, screened hybrid, r²SCAN+rVV10 and rev-vdW-DF2 disagree on its charge at mid-gap, though a level lies close to there. From the vacuum, the 4 functionals' (+2/+1) levels span 0.15 eV, or 8% of HSE06's gap. From the vacuum, the 4 functionals' (+1/0) levels span 0.34 eV, or 17% of HSE06's gap. From the vacuum, the 4 functionals' (0/-1) levels span 0.17 eV, or 9% of HSE06's gap.", "states": [{"charge": 2, "method": "HSE06", "net_spin_μB": 2, "structure": "One Hf lies 1.65 Å beyond the sheet's outer plane of atoms, in line with a site of Mo along the normal, with 3 Se at 2.56 Å and 1 Mo at 3.28 Å.", "largest_moments_μB": ["Hf 1.45", "Mo 0.08", "Mo 0.06", "Mo 0.06", "Mo 0.06", "Mo 0.06", "Mo 0.06"], "Bader_charges_e": ["Hf +1.44"], "one_electron_levels_in_the_gap_eV": {"HSE06": ["0.20 (×2): up, filled, 54% on Hf, 24% on Mo, 21% on Se", "1.14: up, empty, 42% on Hf, 30% on Mo, 28% on Se", "1.62 (×2): up, empty, 41% on Mo, 32% on Se, 28% on Hf", "1.84: up, empty, 74% on Mo, 17% on Se, 10% on Hf", "1.55: down, empty, 43% on Mo, 30% on Se, 27% on Hf", "1.82 (×2): down, empty, 49% on Mo, 36% on Se, 15% on Hf", "1.85 (×2): down, empty, 48% on Mo, 33% on Se, 18% on Hf"], "r²SCAN+rVV10 with spin–orbit coupling": ["0.67 (×2): empty", "0.84 (×2): empty", "1.32 (×2): empty", "1.43 (×2): empty"]}, "charge_correction_eV": 3.41, "nearest_atoms": ["Hf 0.00 0.00 3.34", "Se 0.00 1.96 1.69", "Se 1.69 -0.98 1.69", "Se -1.69 -0.98 1.69", "Mo 0.00 0.00 0.07"], "next_states_found": [{"higher_by_eV": {"HSE06": 0.02}, "net_spin_μB": 0, "structure": "One Se lies 0.62 Å outwards and 0.87 Å sideways from a site of Se, with 1 Hf at 2.40 Å, 2 Mo at 2.67 Å and 2 Se at 2.86 Å. From it, that site's other neighbours are 1 Mo at 3.75 Å. One Hf lies 0.95 Å beyond the sheet's outer plane of atoms, in a hollow, with 3 Se at 2.40 and 2.53 (×2) Å and 3 Mo at 2.66 and 3.84 (×2) Å. The sheet bends by 0.2 Å across the cell."}]}, {"charge": 1, "method": "HSE06", "net_spin_μB": 3, "structure": "One Hf lies 1.78 Å beyond the sheet's outer plane of atoms, in line with a site of Mo along the normal, with 3 Se at 2.63 Å and 1 Mo at 3.39 Å.", "largest_moments_μB": ["Hf 1.94", "Mo 0.10", "Mo 0.10", "Mo 0.10", "Mo 0.10", "Mo 0.10", "Mo 0.10"], "Bader_charges_e": ["Hf +1.09"], "one_electron_levels_in_the_gap_eV": {"HSE06": ["0.60 (×2): up, filled, 60% on Hf, 20% on Mo, 20% on Se", "0.79: up, filled, 51% on Hf, 25% on Se, 24% on Mo", "1.88 (×2): up, empty, 43% on Mo, 34% on Se, 22% on Hf", "1.81: down, empty, 53% on Mo, 30% on Se, 17% on Hf"], "r²SCAN+rVV10 with spin–orbit coupling": ["0.42: filled", "0.51: filled", "0.56: filled", "1.31 (×2): empty", "1.35: empty"]}, "charge_correction_eV": 0.86, "nearest_atoms": ["Hf 0.00 0.00 3.47", "Se 0.00 1.95 1.71", "Se 1.69 -0.98 1.71", "Se -1.69 -0.98 1.71", "Mo 0.00 0.00 0.08"], "next_states_found": [{"higher_by_eV": {"HSE06": 0.13}, "net_spin_μB": 1, "structure": "One Se lies 0.59 Å outwards and 0.85 Å sideways from a site of Se, with 1 Hf at 2.41 Å, 2 Mo at 2.66 Å and 2 Se at 2.87 Å. From it, that site's other neighbours are 1 Mo at 3.69 Å. One Hf lies 1.04 Å beyond the sheet's outer plane of atoms, in a hollow, with 3 Se at 2.41 and 2.54 (×2) Å and 3 Mo at 2.72 and 3.93 (×2) Å. The sheet bends by 0.2 Å across the cell."}, {"higher_by_eV": {"HSE06": 0.37}, "net_spin_μB": 3, "structure": "One Hf lies 1.34 Å beyond the sheet's outer plane of atoms, in a hollow, with 3 Se at 2.46 Å and 3 Mo at 3.47 Å. The sheet bends by 0.2 Å across the cell."}]}, {"charge": 0, "method": "HSE06", "net_spin_μB": 2, "structure": "One Hf lies 0.98 Å beyond the sheet's outer plane of atoms, in a hollow, with 3 Se at 2.40 and 2.52 (×2) Å and 1 Mo at 2.70 Å. Of the host's atoms, these have drawn apart: Mo–Se from 2.51 to 3.74 Å. The sheet bends by 0.2 Å across the cell.", "largest_moments_μB": ["Mo 0.54", "Hf 0.47", "Mo 0.20", "Mo 0.20", "Mo 0.13", "Mo 0.13", "Se 0.06"], "Bader_charges_e": ["Hf +1.47"], "one_electron_levels_in_the_gap_eV": {"HSE06": ["0.93: up, filled, 39% on Mo, 31% on Hf, 30% on Se", "1.00: up, filled, 59% on Mo, 29% on Se, 11% on Hf", "0.11 (×2): down, filled, 66% on Mo, 26% on Se, 8% on Hf", "1.88 (×2): down, empty, 55% on Mo, 30% on Se, 14% on Hf"], "r²SCAN+rVV10 with spin–orbit coupling": ["0.01: filled", "0.08: filled", "0.79: filled", "0.88: filled", "1.34: empty", "1.38: empty"]}, "nearest_atoms": ["Hf 0.00 0.00 2.79", "Se -2.05 -1.18 2.39", "Se 0.35 2.32 1.86", "Se 2.18 -0.85 1.86", "Mo 0.56 0.32 0.17", "Se 0.31 -3.68 1.84", "Se -3.04 2.11 1.84"], "next_states_found": [{"higher_by_eV": {"HSE06": 0.07}, "net_spin_μB": 0, "structure": "One Hf lies 0.80 Å beyond the sheet's outer plane of atoms, in line with a site of Mo along the normal, with 3 Se at 2.41 and 2.49 (×2) Å and 3 Mo at 2.65 and 3.91 (×2) Å. Of the host's atoms, these have drawn together: Mo–Mo from 3.28 to 2.88 Å (×2). Of the host's atoms, these have drawn apart: Mo–Se from 2.51 to 3.91 Å. The sheet bends by 0.2 Å across the cell."}, {"higher_by_eV": {"HSE06": 0.08}, "net_spin_μB": 0, "structure": "One Hf lies 0.98 Å beyond the sheet's outer plane of atoms, in a hollow, with 3 Se at 2.41, 2.51 and 2.53 Å and 2 Mo at 2.69 and 3.93 Å. Of the host's atoms, these have drawn apart: Mo–Se from 2.51 to 3.74 Å. The sheet bends by 0.2 Å across the cell. Its moments are opposed (a broken-symmetry state), so this isn't a true gap between multiplets."}]}, {"charge": -1, "method": "HSE06", "net_spin_μB": 1, "structure": "One Hf lies 0.84 Å beyond the sheet's outer plane of atoms, in line with a site of Mo along the normal, with 3 Se at 2.42 and 2.51 (×2) Å and 3 Mo at 2.65 and 3.95 (×2) Å. Of the host's atoms, these have drawn together: Mo–Mo from 3.28 to 2.86 Å (×2). Of the host's atoms, these have drawn apart: Mo–Se from 2.51 to 3.94 Å. The sheet bends by 0.2 Å across the cell.", "largest_moments_μB": ["Hf 0.47", "Mo 0.18", "Mo 0.18", "Mo 0.16", "Mo 0.16", "Mo -0.08", "Mo -0.08"], "Bader_charges_e": ["Hf +1.43"], "one_electron_levels_in_the_gap_eV": {"HSE06": ["0.13: up, filled, 71% on Mo, 26% on Se", "0.79: up, filled, 65% on Mo, 30% on Se, 5% on Hf", "1.20: up, filled, 42% on Mo, 31% on Hf, 27% on Se", "0.02: down, filled, 58% on Mo, 30% on Se, 12% on Hf", "0.18 (×2): down, filled, 72% on Mo, 27% on Se", "0.90: down, filled, 63% on Mo, 31% on Se, 6% on Hf", "1.91: down, empty, 57% on Mo, 26% on Se, 17% on Hf"], "r²SCAN+rVV10 with spin–orbit coupling": ["0.03: filled", "0.07: filled", "0.12: filled", "0.16: filled", "0.77: filled", "0.84: filled", "1.06: filled", "1.43: empty"]}, "charge_correction_eV": 0.66, "nearest_atoms": ["Hf 0.00 0.00 2.67", "Se -2.08 -1.20 2.35", "Se 0.22 2.39 1.93", "Se 2.17 -1.00 1.93", "Mo 0.77 0.44 0.17", "Se -3.15 2.09 1.86", "Se 0.23 -3.78 1.86"], "next_states_found": [{"higher_by_eV": {"HSE06": 0.12}, "net_spin_μB": 1, "structure": "One Hf lies 0.99 Å beyond the sheet's outer plane of atoms, in a hollow, with 3 Se at 2.41 and 2.50 (×2) Å and 1 Mo at 2.68 Å. Of the host's atoms, these have drawn apart: Mo–Se from 2.51 to 3.74 Å. The sheet bends by 0.2 Å across the cell."}, {"higher_by_eV": {"HSE06": 0.29}, "net_spin_μB": 5, "structure": "One Hf lies 1.61 Å beyond the sheet's outer plane of atoms, in line with a site of Mo along the normal, with 3 Se at 2.51 Å and 1 Mo at 3.28 Å."}]}], "lowest_neutral_shapes_of_the_search": [{"method": "r²SCAN+rVV10, roughly, in the small cell", "above_the_lowest_eV": 0.0, "net_spin_μB": 2, "structure": "One Hf lies 0.99 Å beyond the sheet's outer plane of atoms, in a hollow, with 3 Se at 2.40 and 2.50 (×2) Å and 1 Mo at 2.72 Å. Of the host's atoms, these have drawn apart: Mo–Se from 2.53 to 3.73 Å."}, {"method": "r²SCAN+rVV10, roughly, in the small cell", "above_the_lowest_eV": 0.05, "net_spin_μB": 4, "structure": "One Hf lies 1.68 Å beyond the sheet's outer plane of atoms, in line with a site of Mo along the normal, with 3 Se at 2.54 (×2) and 2.60 Å and 1 Mo at 3.31 Å."}, {"method": "r²SCAN+rVV10, roughly, in the small cell", "above_the_lowest_eV": 0.2, "net_spin_μB": 2, "structure": "One Hf lies 1.31 Å beyond the sheet's outer plane of atoms, in a hollow, with 3 Se at 2.44 Å and 3 Mo at 3.44, 3.47 and 3.49 Å."}, {"method": "r²SCAN+rVV10, roughly, in the small cell", "above_the_lowest_eV": 0.89, "net_spin_μB": 2, "structure": "One Hf lies 2.03 Å beyond the sheet's outer plane of atoms, with 3 Se at 2.59, 2.83 and 2.88 Å."}], "the_same_neutral_atoms_as_another_defect": {"lower_by_eV": {"HSE06": 2.36, "r²SCAN+rVV10": 2.14}, "method": "HSE06", "net_spin_μB": 2, "structure": "One Se lies 2.78 Å beyond the sheet's outer plane of atoms, in line with a site of Se along the normal, with 1 Hf at 2.36 Å. One Hf lies 0.55 Å outwards and 0.50 Å sideways from a site of Se, with 5 Se at 2.36, 2.81 (×2) and 3.25 (×2) Å and 4 Mo at 2.87 (×2), 3.21 and 3.93 Å."}, "run_times": ["r²SCAN+rVV10 single point in our DFT code (48 atoms): 16 s on 4 vCPUs (AMD EPYC).", "r²SCAN+rVV10 rough relaxations of the search, up to eight in turn, in our DFT code, 21 runs (49 atoms): 111 to 13,940 s each on 4 vCPUs (AMD EPYC, Intel Xeon).", "relaxations with a learned potential, and not DFT (49 atoms): 12 s on one shared H100.", "relaxations with the learned potential PET-MAD, and not DFT (49 atoms): 163 s on 16 vCPUs (AMD EPYC).", "r²SCAN+rVV10 single point in our DFT code, 6 runs (108 to 109 atoms): 37 to 156 s each on 16 vCPUs (AMD EPYC).", "r²SCAN+rVV10 relaxation in our DFT code, 21 runs (109 atoms): 104 to 480 s each on 16 vCPUs (AMD EPYC, Intel Xeon).", "HSE06 single point in our DFT code (108 atoms): 18 s on one H200.", "HSE06 relaxation in our DFT code, 16 runs (109 atoms): 13 to 36 s each on one H200.", "HSE06 relaxation in our DFT code (109 atoms): 15 s on one H100.", "r²SCAN+rVV10 search for a lower electronic state in our DFT code, 8 runs (109 atoms): 250 to 2,150 s each on 16 vCPUs (AMD EPYC, Intel Xeon).", "HSE06 search for a lower electronic state in our DFT code, 4 runs (109 atoms): 46 to 51 s each on one H200.", "HSE06 search for a lower electronic state in our DFT code, 3 runs (109 atoms): 58 to 73 s each on one H100.", "screened hybrid single point in our DFT code (108 atoms): 23 s on one H200.", "screened hybrid single point with a search for a lower electronic state in our DFT code, 3 runs (109 atoms): 104 to 146 s each on one H200.", "rev-vdW-DF2 single point in our DFT code (108 atoms): 30 s on 16 vCPUs (AMD EPYC).", "rev-vdW-DF2 relaxation with a search for a lower electronic state in our DFT code, 4 runs (109 atoms): 89 to 301 s each on 16 vCPUs (AMD EPYC).", "r²SCAN+rVV10 spin–orbit single point in our DFT code (108 atoms): 14 s on one H200.", "r²SCAN+rVV10 spin–orbit single point with a search for a lower electronic state in our DFT code (109 atoms): 21 s on one H100.", "screened hybrid single point with a search for a lower electronic state in our DFT code (109 atoms): 109 s on one H100.", "r²SCAN+rVV10 spin–orbit single point with a search for a lower electronic state in our DFT code, 3 runs (109 atoms): 35 to 49 s each on one H200."]}